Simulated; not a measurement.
{"formula": "Ca4TeSe3", "space_group": "P2/c", "property": "electric field gradients and quadrupole couplings", "method": {"name": "r²SCAN+rVV10", "program": "dft", "known_error": "In our tests on 74 crystals, 83 quadrupole couplings of various elements lay typically 10% from the measured ones, and within 25% four times in five, though small ones can be far off."}, "notes": ["The gradients are for atoms at rest. Vzz is the tensor's principal value of largest size. A coupling is the size of eQVzz/h, for the isotope's tabulated quadrupole moment Q (Stone, IAEA, INDC(NDS)-0833, 2021). A site's number counts its element's sites in the structure's order.", "Spin–orbit coupling is left out, which can move the gradients at and beside Te. In our tests it moved some heavy elements' by next to nothing, and Bi's in Bi₂Se₃ by over half.", "The remaining notes are on the crystal's structure and ground state.", "The gap in r²SCAN+rVV10 is typically 20 to 30% too narrow, by our tests.", "With spin–orbit coupling a gap in r²SCAN+rVV10 is usually too narrow, so it needn't be nearer the real one than the gap without."], "caution": "Some of these results are doubtful; see the notes after them.", "structure": {"cell": {"a": 7.377, "b": 8.523, "c": 7.371, "beta": 109.51}, "sites": [["Ca", "4g", 0.2521, 0.1178, 0.0077], ["Ca", "4g", 0.2634, 0.3673, 0.4978], ["Te", "2e", 0, 0.6257, 0.25], ["Se", "2e", 0, 0.1231, 0.25], ["Se", "2f", 0.5, 0.3728, 0.25], ["Se", "2f", 0.5, 0.8769, 0.25]], "relaxed_in": "r²SCAN+rVV10", "starting_structure": "a calculated one from the Alexandria database"}, "values": {"sites": {"Ca1": {"Vzz_1e21_V_per_m2": -0.62, "asymmetry": 0.44, "Vzz_axis": "along its bonds to Se and Te", "isotope": "43Ca", "quadrupole_coupling_size_MHz": 0.616, "highest_NQR_line_MHz": 0.129}, "Ca2": {"Vzz_1e21_V_per_m2": 0.7, "asymmetry": 0.42, "Vzz_axis": "towards a neighbouring Se", "isotope": "43Ca", "quadrupole_coupling_size_MHz": 0.695, "highest_NQR_line_MHz": 0.146}, "Te": {"Vzz_1e21_V_per_m2": 1.59, "asymmetry": 0.74}, "Se1": {"Vzz_1e21_V_per_m2": 1.84, "asymmetry": 0.24}, "Se2": {"Vzz_1e21_V_per_m2": 2.13, "asymmetry": 0.92}, "Se3": {"Vzz_1e21_V_per_m2": 1.74, "asymmetry": 0.22}}}, "ground_state": {"method": "r²SCAN+rVV10", "program": "dft", "energy_above_hull_meV_per_atom": 20, "magnetic_order": "none"}, "notes_on_the_results": {"notes": ["Where the asymmetry is near 1, Vzz's sign and axis say little."]}, "run_times": {"this_property": ["r²SCAN+rVV10 single point with electric field gradients (16 atoms, 90 k-points): 12 s on 16 vCPUs (AMD EPYC)."]}}